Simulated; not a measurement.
{"formula": "In2Te3", "space_group": "R-3m", "property": "surface energy and work function", "of": {"face": "(1 1 -2 6)", "termination": "Te, with In at 0.59 Å and Te at 1.37 Å beneath it as cut"}, "method": {"name": "r²SCAN+rVV10 on a slab", "program": "dft", "known_error": "In our r²SCAN tests, work functions were 0.2 eV too low on average and up to 0.7 (37 faces of 16 crystals), and five elements' mean surface energies within 21% of measurement; compounds' are untested."}, "notes": ["The surface stress is rough: in our test on one face of a metal, it went from 0.8 to 1.9 N/m with the mesh and the thickness.", "Layers, chains or molecules can stay where the learned potential left them, with forces under the limit, so the outer atoms' moves are unsure.", "The cut isn't flat, but goes round some atoms.", "The cut breaks 10.1 In–Te (2.88 to 3.15 Å) bonds per nm², for the two new faces together.", "The slab is bare and stoichiometric. A learned potential (PET-OMat) chose its cut and starting positions, from which r²SCAN+rVV10 relaxed it, with its middle held. A reconstruction may have been missed, and no other thickness was tried.", "The values leave out spin–orbit coupling.", "The remaining notes are on the crystal's structure and ground state.", "A real form can lie above another if it is made at high pressure or temperature. DFT can also misrank two forms, as r²SCAN puts rutile above anatase, and hcp Co above bcc."], "caution": "Some of these results are doubtful; see the notes after them.", "structure": {"cell": {"a": 4.265, "c": 29.46}, "sites": [["In", "6c", 0, 0, 0.3998], ["Te", "3a", 0, 0, 0], ["Te", "6c", 0, 0, 0.2163]], "relaxed_in": "r²SCAN+rVV10", "starting_structure": "a calculated one from the Materials Project", "slab": {"atoms": 30, "thickness_A": 11.7, "surface_cell": {"a": 7.39, "b": 10.99, "gamma": 77.0}}}, "values": {"surface_energy_J_per_m2": 0.51, "work_function_eV": 5.23, "tensile_surface_stress_averaged_over_directions_N_per_m": 0.4, "outer_atoms_move_out_from_slab_middle_A": {"Te": 0.37}}, "ground_state": {"method": "r²SCAN+rVV10", "program": "dft", "energy_above_hull_meV_per_atom": 43, "magnetic_order": "none"}, "notes_on_the_results": {"notes": ["Relaxed in the learned potential, the crystal itself gains a little by distorting, which may have lowered this surface energy by up to 0.02 J/m².", "Another cut of this face, which the learned potential puts about as low or lower, wasn't calculated to the end or failed a check.", "The remaining notes are on the crystal's structure and ground state.", "Another structure of this formula, one from OQMD in space group Cc, lies 43 meV per atom below the crystal."]}, "run_times": {"this_property": ["The learned potential PET-OMat, first guess at the structure, which DFT may not use (5 atoms): 9 s on 4 vCPUs (AMD EPYC).", "The learned potential PET-OMat, screening and relaxations of candidate slabs, 4 runs (at most 112 atoms): from 66 s (1 face) to 2.9 min (14 faces) on 16 vCPUs, summing to 7.7 min.", "r²SCAN+rVV10 relaxation in a fixed cell, 6 runs (cell with vacuum): from 5.2 min (25 atoms, 36 k-points, 8 steps) to 89 min (60 atoms, 12 k-points, 12 steps) on 16 vCPUs, summing to 2.6 h.", "r²SCAN+rVV10 single point, 10 runs: from 18 s (5 atoms, 1,404 k-points) to 47 min (60 atoms, 20 k-points, cell with vacuum) on 16 vCPUs, summing to 69 min.", "r²SCAN+rVV10 single point (5 atoms, 1,300 k-points): 59 s on 4 vCPUs (AMD EPYC).", "Together these used 63 vCPU-hours.", "These runs were for 6 cuts of its faces together."]}}